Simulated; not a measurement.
{"formula": "Zr2TiAgN", "space_group": "P4/mmm", "property": "a calculation that gave no result", "of": {"calculation": "magnetocrystalline anisotropy", "settings": {"functional": "r2SCAN", "self-consistent": false}}, "method": {"name": "magnetocrystalline anisotropy, for the crystal as relaxed in r²SCAN", "program": "dft"}, "notes": ["The remaining notes are on the crystal's structure and ground state.", "r²SCAN can give a metal moments that are too large, or that the real one lacks, and can choose the wrong order."], "structure": {"cell": {"a": 4.5, "c": 4.102}, "sites": [["Zr", "2e", 0, 0.5, 0.5], ["Ti", "1a", 0, 0, 0], ["Ag", "1c", 0.5, 0.5, 0], ["N", "1b", 0, 0, 0.5]], "relaxed_in": "r²SCAN", "starting_structure": "a calculated one from the Alexandria database"}, "ground_state": {"method": "r²SCAN", "program": "dft", "energy_above_hull_meV_per_atom": 52, "magnetic_order": "antiferromagnetic"}, "notes_on_the_results": {"notes": ["The anisotropy is not settled, since the spins' response to spin–orbit coupling could not be solved."]}, "run_times": {"this_calculation": ["r²SCAN single point with force-theorem magnetic anisotropy, stopped by an error (10 atoms, 216 k-points, spin-polarised): 31 s on 16 vCPUs (AMD EPYC)."]}}